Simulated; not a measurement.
{"formula": "NaLi3SiO4", "space_group": "I4_1/a", "property": "point defect", "of": {"defect": "interstitial H"}, "method": {"name": "HSE06 supercell at one k-point, with the atoms held where r²SCAN left them after a search in PBEsol, and corrected for its size", "program": "VASP 6.6.1, with our DFT code for the band gap and the permittivities, and pydefect 0.10.1 for the correction", "known_error": "Hydrogen's levels were 0.09 eV from measured ones on average in eight semiconductors, though in wide gaps it came out deep where a shallow state is also seen."}, "notes": ["Charges from +1 to −1 were calculated, in a supercell of 72 atoms whose images lie 9.9 Å apart. There, at one mean-value k-point, away from Γ, VASP relaxed eleven defect structures with PBEsol, and then, with r²SCAN, the best at each charge that the defect held. A relaxation stops, often at its first step in the second functional, once it is predicted to gain under 4 meV more in the first or 8 meV in the second, and that gain is counted. One that runs out of steps may have up to 50 meV left. The size correction (after Kumagai and Oba) uses a static permittivity of 7.4 to 8.1 by axis.", "Only its likeliest places were calculated, so a lower one may have been missed. Only the nearest neighbours are listed, so longer bonds may be left out.", "The remaining notes are on the crystal's structure and ground state.", "The gap in r²SCAN is typically 20 to 30% too narrow, by our tests."], "caution": "Some of these results are doubtful; see the notes after them.", "structure": {"origin_choice": 2, "cell": {"a": 10.731, "c": 12.571}, "sites": [["Na", "16f", 0.2214, 0.0136, 0.4046], ["Li", "16f", 0.0003, 0.385, 0.3212], ["Li", "16f", 0.0201, 0.092, 0.056], ["Li", "16f", 0.03, 0.0895, 0.5632], ["Si", "16f", 0.0383, 0.0691, 0.8054], ["O", "16f", 0.0397, 0.3982, 0.9138], ["O", "16f", 0.0519, 0.4234, 0.7009], ["O", "16f", 0.0829, 0.4235, 0.1834], ["O", "16f", 0.0951, 0.4138, 0.453]], "relaxed_in": "r²SCAN", "starting_structure": "a measured one from the Crystallography Open Database"}, "values": {"host_band_gap_eV": 6.47, "stable_charges": [1, -1], "transition_levels": [{"charges": "+1/-1", "above_valence_band_eV": 4.44, "below_conduction_band_eV": 2.04}]}, "ground_state": {"method": "r²SCAN", "program": "our DFT code", "energy_above_hull_meV_per_atom": 0, "magnetic_order": "none"}, "notes_on_the_results": {"notes": ["VASP then ran HSE06 on three of the defect's structures and on the perfect cell, with the atoms held. Those are the states that were stable in r²SCAN or might become so, and the hybrid hasn't tested any other charge. The valence-band top is the perfect cell's highest level, moved by r²SCAN's step from its k-point to the true top, and the gap of 6.5 eV is HSE06's by our DFT code.", "As the Fermi level rises through the gap, the defect's charge goes from +1 to −1. (+1/−1) lies 4.44 eV above the valence-band top and 2.04 eV below the conduction-band bottom. It takes more than one electron at once (negative U), and there the charge 0 lies 0.91 eV higher.", "Counting from the valence-band top, the study from r²SCAN's energies, in the same gap, has (+1/−1) at 4.35 eV.", "At a charge of +1, it has 1 O at 1.01 Å, and one Li atom has moved 0.8 Å away from it. At a charge of −1, it has 2 Si at 1.84 to 1.98 Å, 4 Li at 1.99 to 2.30 Å and 1 O at 2.24 Å.", "HSE06 often makes so wide a gap too narrow, by a few tenths of an eV or, in the widest, by over 2 eV, so levels may lie further from one edge or both than is given, and one just inside the true gap may be missed."]}, "run_times": {"this_property": ["Our DFT code, r²SCAN single point (72 atoms, 16 k-points): 7 s on 16 vCPUs (AMD EPYC).", "Our DFT code, HSE06 single point with band energies (72 atoms, 2×2×2 k-mesh, bands at 2 k-points): 4.9 min on 16 vCPUs (AMD EPYC).", "Our DFT code, r²SCAN single point with band energies (72 atoms, 3×3×3 k-mesh, bands at 4 k-points): 11 s on 16 vCPUs (AMD EPYC).", "Our DFT code, r²SCAN DFPT Γ-point phonons, permittivity and Born charges with their ground state (72 atoms, 16 k-points, further k-points of its own for the field's response): 4.5 min on 16 vCPUs (AMD EPYC).", "pydefect, finite-size charge corrections, 13 runs: 2 to 4 s each on 4 vCPUs (AMD EPYC), summing to 39 s.", "Its runs, timed or not, include those on the perfect crystal, and the semilocal search for the defect's structures."]}}